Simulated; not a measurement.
{"formula": "Ba3Au2Sb2", "space_group": "C2/m", "property": "band gap", "method": {"name": "HSE06, without phonons or spin–orbit coupling", "program": "dft", "known_error": "In our tests HSE06 closed several narrow gaps, of up to 0.3 eV, and an optical one of 0.75 eV. A zero can also be false where the real crystal has a lower symmetry."}, "values": {"band_gap_eV": 0.0, "band_gap_with_spin_orbit_eV": null}, "structure": {"cell": {"a": 12.142, "b": 4.943, "c": 8.414, "beta": 110.01}, "sites": [["Ba", "2a", 0, 0, 0], ["Ba", "4i", 0.1729, 0, 0.6522], ["Au", "4i", 0.3057, 0, 0.0617], ["Sb", "4i", 0.4652, 0, 0.664]], "relaxed_in": "r²SCAN+rVV10", "starting_structure": "a calculated one from the Alexandria database"}, "ground_state": {"method": "r²SCAN+rVV10", "program": "dft", "energy_above_hull_meV_per_atom": 106, "band_gap_eV": 0.0, "band_gap_with_spin_orbit_eV": 0.0, "magnetic_order": "none"}, "notes_on_the_results": {"notes": ["HSE06 with spin–orbit coupling wasn't run, since so plain a metal would have no gap with it either."]}, "run_times": {"this_property": ["HSE06 single point with band energies (7 atoms, 72 k-points, bands at 8 k-points): 26 s on 16 vCPUs (AMD EPYC)."]}}